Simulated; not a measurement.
{"material": "amorphous SiO₂/largely crystalline HfO₂ with an oxide layer of 75% Po and 25% Dy", "family": "dipole layers between amorphous silica and largely crystalline hafnia", "design": {"dopant": "Dy", "codopant": "Po", "share": 75}, "added_cations_1e14_per_cm2": {"Dy": 1.81, "Po": 5.44}, "method": "Learned potentials made this structure. NEP89 quenched the two films, and PET-MAD relaxed them, and then, with every mass set to 25 u, melted the middle of the stack at 5000 K, held it at 3200 K for 4.5 ps, cooled it to 1400 K in 9 ps and then to 100 K, and relaxed it. r²SCAN in our DFT code at 500 eV (PAW, Γ point, dipole correction) then relaxed it for up to 12 steps, towards 0.12 eV/Å. Atoms tagged 0 stayed where the potentials put them, and those tagged 2 moved as one body. The undoped stacks' and crystalline oxides' values were calculated beforehand in our DFT code, with the same PAW files. A threshold shift is the vacuum step of a blank, which is the same stack with a layer of HfO₂, less this stack's. The learned potential is poor for open 4f shells, so it melted Y in place of Dy, and only the DFT relaxation tells the two apart. There Dy is trivalent, with its 4f electrons held in the core, so their levels are left out of the gap.", "check_against_measurements": "This method missed its check: for six elements, differences between mean shifts were 0.32 V off, where 0.25 was allowed and predicting no change gives 0.44. That supports a large change's direction, and not its size. The other quantities are unchecked. Measured with Dy alone, in other stacks: about −0.25 V from a 1 nm cap, of which an unknown share reached the interface (Van Elshocht et al., Journal of Vacuum Science and Technology B 27, 209, 2009). No measured shift was compared for Po.", "limits": "There is no silicon channel, gate metal or fixed charge, and the layer was put at the interface by hand. The potentials have no explicit long-range electrostatics. PET-MAD's energies favour large dipoles more than r²SCAN's do, so it probably exaggerates differences between layers. The slab's free faces can set its gap. The melt's height is fixed by an assumed volume for each oxide, which the added thickness mostly repeats.", "note": "This is one small glass. Its step scatters from glass to glass by 0.6 to 1.2 V, depending on the layer, so only the mean of many is a prediction. A state's shares are as our DFT code divides it among the atoms, and another division would give other shares.", "caution": "Some of these results are doubtful; see the notes after them.", "zero_of_the_shifts": "The blank only adds HfO₂ to HfO₂, which should shift nothing, yet its vacuum step lies 0.26 ± 0.05 V from that of the stack with no layer, for an unknown cause. So the zero of these shifts is unsure by about that much, and those from the blank were mostly more negative than the measured ones.", "threshold_shift_of_all_cells_V": {"mean": -0.756, "standard_error": 0.068, "cells": 127, "mean_from_the_stack_with_no_layer": -0.495}, "r2SCAN": {"vacuum_step_hafnia_less_silica_eV": -1.171, "slab_gap_eV": 3.694, "highest_filled_state_shares": {"Si": 0.01, "O": 0.91, "Hf": 0.01, "Po": 0.07, "Dy": 0.0}, "lowest_empty_state_shares": {"Si": 0.01, "O": 0.49, "Hf": 0.07, "Po": 0.4, "Dy": 0.03}, "threshold_shift_V": -0.921, "largest_force_left_eV_per_angstrom": 0.206, "dopants": {"Dy": {"effective_coordination_number": 6.0, "oxygen_bond_angstrom": 2.321, "share_of_its_oxygens_on_Si": 0.23, "share_of_its_oxygens_on_Hf": 0.54}, "Po": {"effective_coordination_number": 3.99, "oxygen_bond_angstrom": 2.102, "share_of_its_oxygens_on_Si": 0.39, "share_of_its_oxygens_on_Hf": 0.39}}, "Si_O_Si_bridges": 42, "oxygens_on_one_Si": 12, "O_O_bonds": 0}, "structure_from_the_learned_potentials": {"cell_angstrom": [10.5, 10.5, 30.0], "elements": "Si O Si Si Si O O O O Si O O Si O O O O O Si O O Si O O Si Si O Si O Si O O O O Si O O Si O Si O O O Si Si O Si Si Si O Si O O O Si O O O O O O O O Si O O O O O Si O O O Hf Hf Hf Hf Hf Hf O Hf O Hf O O O O O Hf Hf O O O O Hf O O O Hf O O O O O Hf O O O O Hf Hf Hf Hf O O O O O O O O Hf O Hf O O O Hf O O O O Hf O O O O Hf O Hf O O Hf O Po O O O O O Po O O O Po Po O Po O O O O O Dy Po Dy O", "tags": "11110110001110111110001100100110001001000111100100111100011001000011011112122121111121212221122221111212121121221211221111211221112211222222122211111111111111111111111", "positions_angstrom": [[9.643, 8.707, 13.511], [9.507, 9.795, 12.305], [6.655, 9.888, 17.068], [2.675, 7.917, 9.584], [8.864, 7.868, 6.618], [8.794, 0.905, 10.146], [1.976, 7.625, 11.016], [5.533, 2.681, 6.956], [7.373, 4.471, 6.316], [2.384, 2.802, 9.171], [5.315, 0.192, 13.516], [9.16, 3.939, 10.542], [4.431, 6.493, 13.935], [10.433, 10.126, 8.846], [5.163, 0.351, 10.891], [7.796, 8.895, 10.497], [9.916, 7.473, 10.219], [3.151, 1.585, 9.921], [8.386, 7.582, 9.701], [9.747, 3.645, 5.667], [7.304, 3.575, 8.76], [9.928, 2.061, 6.047], [4.292, 8.079, 13.39], [2.836, 0.033, 12.988], [4.35, 5.27, 9.075], [6.373, 3.944, 7.466], [3.373, 9.372, 9.634], [0.784, 9.171, 7.834], [3.167, 4.187, 8.956], [0.511, 7.016, 11.308], [0.242, 3.132, 12.495], [6.188, 0.344, 5.937], [8.029, 0.079, 7.782], [1.421, 7.861, 8.52], [0.188, 3.858, 11.063], [2.064, 2.247, 7.708], [4.922, 0.519, 8.289], [4.681, 4.036, 11.948], [10.311, 8.581, 6.697], [8.949, 4.845, 6.448], [3.718, 6.763, 9.155], [3.59, 9.681, 15.308], [0.037, 7.481, 12.798], [8.427, 4.634, 9.304], [4.121, 0.311, 9.677], [1.906, 10.106, 7.151], [2.13, 1.106, 6.574], [8.364, 10.272, 11.253], [5.07, 1.144, 6.789], [5.334, 5.141, 7.807], [5.797, 1.037, 12.209], [6.224, 8.602, 16.144], [5.016, 4.676, 10.467], [7.796, 6.052, 9.862], [7.746, 10.481, 6.176], [3.649, 1.097, 5.991], [9.071, 6.394, 5.943], [3.147, 3.472, 12.178], [2.954, 5.965, 14.433], [9.815, 1.931, 7.676], [0.899, 1.515, 5.576], [5.601, 2.674, 12.241], [9.45, 4.824, 8.005], [9.256, 0.728, 8.615], [8.181, 7.773, 8.103], [7.981, 8.925, 5.737], [0.676, 5.406, 11.283], [7.362, 0.653, 12.163], [8.751, 1.072, 5.459], [4.021, 9.703, 13.75], [5.394, 6.333, 15.22], [1.019, 3.077, 9.952], [10.415, 8.994, 18.734], [7.05, 9.2, 24.112], [3.368, 10.474, 17.113], [8.8, 6.616, 23.013], [5.298, 1.364, 23.01], [1.756, 2.36, 19.07], [5.298, 6.614, 23.014], [3.602, 6.592, 19.038], [7.111, 5.105, 20.373], [7.047, 1.389, 19.052], [0.021, 10.198, 20.406], [1.799, 6.351, 20.835], [1.797, 10.495, 24.481], [0.07, 6.474, 18.948], [0.053, 5.207, 22.533], [6.987, 6.616, 18.96], [0.05, 9.203, 24.112], [1.798, 6.614, 23.017], [0.046, 10.457, 22.528], [1.856, 9.102, 20.366], [1.802, 1.106, 20.81], [3.547, 10.452, 22.526], [0.05, 3.95, 24.114], [7.05, 2.477, 22.722], [1.797, 2.801, 24.538], [0.135, 3.638, 18.856], [8.869, 7.654, 19.075], [0.008, 6.377, 15.424], [8.789, 6.386, 20.83], [8.8, 8.052, 24.54], [8.814, 3.915, 20.643], [5.298, 10.493, 24.483], [5.281, 7.701, 19.316], [0.05, 7.733, 22.722], [1.873, 3.804, 20.632], [7.24, 3.89, 18.664], [8.797, 10.493, 24.487], [3.599, 10.313, 20.443], [8.8, 1.365, 23.012], [3.55, 9.2, 24.111], [1.753, 7.705, 18.798], [1.799, 8.054, 24.541], [6.755, 9.254, 18.612], [1.7, 9.073, 17.052], [7.051, 10.45, 22.527], [3.548, 7.726, 22.725], [5.321, 6.302, 20.896], [3.148, 3.861, 18.372], [9.001, 2.362, 17.138], [6.997, 10.383, 20.458], [0.049, 2.485, 22.719], [8.884, 2.52, 19.165], [5.306, 9.038, 20.757], [7.05, 7.727, 22.723], [8.796, 5.243, 24.484], [3.447, 5.044, 20.35], [8.794, 1.133, 20.866], [5.234, 3.848, 20.253], [5.299, 2.801, 24.536], [3.545, 5.2, 22.531], [0.126, 5.018, 20.399], [5.289, 1.043, 20.943], [7.047, 5.201, 22.528], [3.548, 2.478, 22.723], [5.297, 5.242, 24.486], [3.548, 3.949, 24.114], [8.801, 2.801, 24.54], [1.796, 1.366, 23.009], [5.412, 0.44, 17.005], [5.299, 8.052, 24.537], [7.049, 3.949, 24.112], [1.799, 5.244, 24.493], [8.196, 2.018, 15.359], [10.468, 1.085, 18.943], [3.644, 1.229, 18.942], [2.149, 6.556, 16.994], [8.669, 9.116, 20.516], [9.918, 1.252, 14.871], [10.245, 4.831, 14.029], [1.125, 3.746, 15.017], [8.166, 8.131, 13.915], [8.674, 7.82, 17.083], [7.481, 7.078, 15.605], [1.646, 7.672, 15.348], [8.044, 0.028, 16.559], [2.269, 2.151, 13.598], [10.461, 9.161, 14.832], [1.841, 1.295, 17.148], [4.945, 5.362, 12.86], [8.584, 4.089, 14.879], [3.794, 9.116, 18.62], [2.822, 4.501, 16.2], [5.48, 2.668, 18.569], [10.394, 0.052, 16.785], [3.574, 2.711, 15.029]]}, "structure_after_r2SCAN": {"cell_angstrom": [10.5, 10.5, 30.0], "elements": "Si O Si Si Si O O O O Si O O Si O O O O O Si O O Si O O Si Si O Si O Si O O O O Si O O Si O Si O O O Si Si O Si Si Si O Si O O O Si O O O O O O O O Si O O O O O Si O O O Hf Hf Hf Hf Hf Hf O Hf O Hf O O O O O Hf Hf O O O O Hf O O O Hf O O O O O Hf O O O O Hf Hf Hf Hf O O O O O O O O Hf O Hf O O O Hf O O O O Hf O O O O Hf O Hf O O Hf O Po O O O O O Po O O O Po Po O Po O O O O O Dy Po Dy O", "tags": "11110110001110111110001100100110001001000111100100111100011001000011011112122121111121212221122221111212121121221211221111211221112211222222122211111111111111111111111", "positions_angstrom": [[9.68, 8.771, 13.462], [9.548, 9.834, 12.238], [6.621, 9.986, 17.026], [2.683, 7.926, 9.571], [8.864, 7.868, 6.618], [8.782, 0.929, 10.134], [1.986, 7.642, 11.005], [5.533, 2.681, 6.956], [7.373, 4.471, 6.316], [2.384, 2.802, 9.171], [5.329, 0.233, 13.525], [9.174, 3.958, 10.547], [4.45, 6.555, 13.914], [10.433, 10.126, 8.846], [5.173, 0.362, 10.893], [7.794, 8.902, 10.493], [9.914, 7.471, 10.206], [3.152, 1.588, 9.923], [8.38, 7.584, 9.698], [9.747, 3.645, 5.667], [7.304, 3.575, 8.76], [9.928, 2.061, 6.047], [4.286, 8.137, 13.344], [2.874, 0.144, 12.955], [4.35, 5.27, 9.075], [6.373, 3.944, 7.466], [3.382, 9.378, 9.632], [0.784, 9.171, 7.834], [3.167, 4.187, 8.956], [0.52, 7.034, 11.289], [0.267, 3.181, 12.517], [6.188, 0.344, 5.937], [8.029, 0.079, 7.782], [1.421, 7.861, 8.52], [0.201, 3.872, 11.074], [2.064, 2.247, 7.708], [4.922, 0.519, 8.289], [4.682, 4.058, 11.945], [10.311, 8.581, 6.697], [8.949, 4.845, 6.448], [3.718, 6.763, 9.155], [3.542, 9.705, 15.261], [0.06, 7.521, 12.774], [8.43, 4.636, 9.305], [4.128, 0.319, 9.68], [1.906, 10.106, 7.151], [2.13, 1.106, 6.574], [8.362, 10.291, 11.233], [5.07, 1.144, 6.789], [5.334, 5.141, 7.807], [5.809, 1.06, 12.203], [6.25, 8.704, 16.067], [5.026, 4.682, 10.459], [7.791, 6.054, 9.865], [7.746, 10.481, 6.176], [3.649, 1.097, 5.991], [9.071, 6.394, 5.943], [3.155, 3.483, 12.172], [2.98, 6.064, 14.468], [9.815, 1.931, 7.676], [0.899, 1.515, 5.576], [5.614, 2.699, 12.24], [9.45, 4.824, 8.005], [9.256, 0.728, 8.615], [8.181, 7.773, 8.103], [7.981, 8.925, 5.737], [0.687, 5.427, 11.289], [7.37, 0.659, 12.162], [8.751, 1.072, 5.459], [4.021, 9.755, 13.721], [5.479, 6.404, 15.139], [1.026, 3.086, 9.961], [10.429, 9.055, 18.75], [7.019, 9.367, 24.052], [3.298, 10.523, 17.064], [8.769, 6.782, 22.953], [5.266, 1.531, 22.95], [1.688, 2.449, 19.02], [5.267, 6.78, 22.954], [3.613, 6.639, 18.965], [7.064, 5.218, 20.336], [7.146, 1.334, 18.941], [-0.008, 10.33, 20.363], [1.763, 6.492, 20.741], [1.766, 10.662, 24.421], [0.015, 6.533, 18.875], [0.022, 5.374, 22.474], [6.956, 6.68, 18.864], [0.018, 9.369, 24.053], [1.767, 6.781, 22.957], [0.014, 10.623, 22.469], [1.824, 9.196, 20.358], [1.715, 1.229, 20.775], [3.515, 10.618, 22.466], [0.018, 4.117, 24.055], [7.018, 2.644, 22.663], [1.765, 2.967, 24.478], [0.091, 3.731, 18.817], [8.852, 7.752, 19.008], [-0.088, 6.493, 15.351], [8.752, 6.516, 20.772], [8.769, 8.218, 24.48], [8.789, 4.035, 20.61], [5.267, 10.659, 24.423], [5.259, 7.796, 19.262], [0.018, 7.9, 22.662], [1.828, 3.916, 20.584], [7.094, 3.873, 18.763], [8.765, 10.66, 24.427], [3.49, 10.333, 20.393], [8.769, 1.532, 22.952], [3.518, 9.367, 24.051], [1.715, 7.739, 18.787], [1.767, 8.221, 24.481], [6.746, 9.293, 18.548], [1.645, 9.126, 16.998], [7.019, 10.617, 22.467], [3.517, 7.893, 22.665], [5.315, 6.509, 20.851], [3.171, 3.877, 18.374], [8.945, 2.578, 17.082], [7.042, 10.434, 20.387], [0.017, 2.651, 22.66], [8.829, 2.628, 19.115], [5.278, 9.231, 20.677], [7.018, 7.894, 22.664], [8.764, 5.409, 24.424], [3.414, 5.139, 20.317], [8.801, 1.254, 20.831], [5.174, 4.025, 20.427], [5.268, 2.967, 24.477], [3.514, 5.366, 22.471], [0.074, 5.114, 20.353], [5.281, 1.309, 20.734], [7.015, 5.368, 22.469], [3.516, 2.644, 22.663], [5.265, 5.408, 24.427], [3.516, 4.116, 24.054], [8.769, 2.968, 24.48], [1.765, 1.533, 22.949], [5.335, 0.484, 17.013], [5.268, 8.218, 24.477], [7.018, 4.115, 24.052], [1.767, 5.41, 24.434], [8.142, 2.132, 15.354], [10.425, 1.161, 18.843], [3.442, 1.191, 18.904], [2.075, 6.585, 16.98], [8.648, 9.217, 20.47], [9.852, 1.373, 14.845], [10.27, 4.865, 14.043], [1.14, 3.858, 15.078], [8.201, 8.214, 13.874], [8.724, 7.992, 17.025], [7.528, 7.211, 15.563], [1.607, 7.71, 15.345], [7.995, 0.161, 16.511], [2.296, 2.206, 13.612], [10.511, 9.257, 14.757], [1.793, 1.373, 16.999], [4.912, 5.4, 12.838], [8.556, 4.18, 14.786], [3.726, 9.137, 18.577], [2.877, 4.541, 16.206], [5.394, 2.548, 18.957], [10.351, 0.126, 16.704], [3.631, 2.801, 14.981]]}, "notes_on_the_results": {"known_limit": "Where our DFT code holds a lanthanide's 4f shell in the core, it uses pslibrary's PAW files with an added f projector. That projector was set by agreement with VASP, so a repeat in VASP isn't wholly independent. "}, "run_times": ["melt and quench of 2 cells with the learned potential PET-MAD, 64 runs (167 atoms): 2,096 to 4,806 s each on 4 vCPUs (AMD EPYC, Intel Xeon).", "r²SCAN relaxation in our DFT code, 128 runs (167 atoms): 538 to 2,374 s each on 16 vCPUs (AMD EPYC, Intel Xeon).", "HSE06 single point in our DFT code, 4 runs (167 atoms): 766 to 1,958 s each on 16 vCPUs (AMD EPYC, Intel Xeon)."]}